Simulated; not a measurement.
{"material": "amorphous SiO₂/largely crystalline HfO₂ with an oxide layer of 75% Pb and 25% Ce", "family": "dipole layers between amorphous silica and largely crystalline hafnia", "design": {"dopant": "Pb", "codopant": "Ce", "share": 25}, "added_cations_1e14_per_cm2": {"Ce": 1.81, "Pb": 5.44}, "method": "Learned potentials made this structure. NEP89 quenched the two films, and PET-MAD relaxed them, and then, with every mass set to 25 u, melted the middle of the stack at 5000 K, held it at 3200 K for 4.5 ps, cooled it to 1400 K in 9 ps and then to 100 K, and relaxed it. r²SCAN at 500 eV (PAW, Γ point, dipole correction) then relaxed it for up to 12 steps, towards 0.12 eV/Å. Atoms tagged 0 stayed where the potentials put them, and those tagged 2 moved as one body. The undoped stacks' and crystalline oxides' values were calculated beforehand in the DFT code, with the same PAW files. A threshold shift is the vacuum step of a blank, which is the same stack with a layer of HfO₂, less this stack's.", "check_against_measurements": "This method missed its check: for six elements, differences between mean shifts were 0.32 V off, where 0.25 was allowed and predicting no change gives 0.44. That supports a large change's direction, and not its size. The other quantities are unchecked. No measured shift was compared for Ce. No measured shift was compared for Pb.", "limits": "There is no silicon channel, gate metal or fixed charge, and the layer was put at the interface by hand. The potentials have no explicit long-range electrostatics. PET-MAD's energies favour large dipoles more than r²SCAN's do, so it probably exaggerates differences between layers. The slab's free faces can set its gap. The melt's height is fixed by an assumed volume for each oxide, which the added thickness mostly repeats.", "note": "This is one small glass. Its step scatters from glass to glass by 0.6 to 1.2 V, depending on the layer, so only the mean of many is a prediction. A state's shares are as the DFT code divides it among the atoms, and another division would give other shares.", "zero_of_the_shifts": "The blank only adds HfO₂ to HfO₂, which should shift nothing, yet its vacuum step lies 0.26 ± 0.05 V from that of the stack with no layer, for an unknown cause. So the zero of these shifts is unsure by about that much, and those from the blank were mostly more negative than the measured ones.", "threshold_shift_of_all_cells_V": {"mean": -0.707, "standard_error": 0.065, "cells": 122, "mean_from_the_stack_with_no_layer": -0.448}, "r2SCAN": {"vacuum_step_hafnia_less_silica_eV": -0.612, "slab_gap_eV": 1.59, "highest_filled_state_shares": {"O": 0.74, "Si": 0.01, "Hf": 0.03, "Pb": 0.18, "Ce": 0.05}, "lowest_empty_state_shares": {"O": 0.03, "Si": 0.0, "Hf": 0.0, "Pb": 0.0, "Ce": 0.96}, "threshold_shift_V": -0.49, "largest_force_left_eV_per_angstrom": 0.948, "dopants": {"Ce": {"effective_coordination_number": 5.33, "oxygen_bond_angstrom": 2.254, "share_of_its_oxygens_on_Si": 0.09, "share_of_its_oxygens_on_Hf": 0.82}, "Pb": {"effective_coordination_number": 3.39, "oxygen_bond_angstrom": 2.346, "share_of_its_oxygens_on_Si": 0.35, "share_of_its_oxygens_on_Hf": 0.59}}, "Si_O_Si_bridges": 44, "oxygens_on_one_Si": 7, "O_O_bonds": 0}, "structure_from_the_learned_potentials": {"cell_angstrom": [10.5, 10.5, 30.0], "elements": "O Si O Si O O Si Si O Si O Si O O O O Si O O O O Si Si O O O Si O O O O O Si O O O O Si O O O O Si O O Si Si Si O O O Si O O Si O O O O O O Si Si O O O O O Si Si Si Si O O O O O Hf O Hf O Hf O O O O Hf O O O Hf O O O Hf Hf O O O O O Hf O O O Hf O O O O O Hf Hf Hf Hf Hf Hf O O Hf O O O O Hf Hf O Hf O O Hf O Hf O O O O Hf Hf Hf O O O O O O Pb Pb O Pb O O Pb Pb Ce O O O Ce O O Pb", "tags": "110001111000001110101000011001101010100010010100000011001001111111111100121211121111221212211211111221221222122112122122212212122222111122121211111111111111111111", "positions_angstrom": [[2.963, 1.319, 12.166], [7.567, 4.447, 11.525], [5.775, 4.204, 5.749], [0.482, 7.724, 6.392], [7.397, 4.171, 7.759], [2.569, 3.221, 10.062], [5.826, 0.828, 10.097], [4.077, 0.114, 12.182], [6.87, 3.917, 12.831], [7.151, 4.893, 6.312], [1.87, 5.605, 8.628], [2.647, 4.184, 8.638], [4.549, 8.046, 6.65], [10.038, 4.964, 7.624], [6.591, 4.867, 10.298], [7.897, 7.662, 9.867], [5.364, 5.887, 10.016], [0.224, 9.252, 5.848], [6.827, 10.068, 10.109], [6.677, 8.81, 7.763], [3.842, 5.25, 10.125], [1.114, 0.074, 6.301], [10.056, 5.0, 5.993], [2.691, 8.866, 8.553], [0.391, 0.531, 7.669], [2.25, 6.513, 12.165], [3.615, 5.831, 11.699], [0.072, 7.45, 7.968], [1.223, 1.496, 5.519], [10.127, 6.172, 10.131], [0.664, 2.378, 11.617], [8.544, 4.627, 5.488], [3.155, 10.052, 9.608], [0.797, 4.043, 5.512], [3.817, 4.637, 12.809], [3.434, 2.932, 5.804], [6.649, 2.184, 9.752], [5.918, 7.465, 7.281], [4.088, 4.281, 7.903], [10.306, 6.548, 5.51], [6.747, 8.015, 13.206], [8.363, 1.619, 7.854], [0.286, 5.98, 8.648], [8.844, 3.598, 10.98], [2.669, 10.062, 6.354], [8.21, 7.315, 13.227], [9.507, 0.617, 8.476], [7.537, 9.067, 9.109], [5.611, 6.534, 8.574], [2.092, 7.518, 6.34], [8.942, 9.605, 8.581], [4.738, 3.371, 6.706], [8.799, 1.423, 12.481], [9.675, 1.221, 9.959], [7.131, 2.637, 8.244], [1.788, 3.089, 7.766], [9.269, 8.032, 12.142], [5.706, 2.26, 7.477], [6.842, 6.506, 6.344], [8.179, 6.002, 11.936], [4.514, 0.42, 9.203], [9.574, 2.134, 11.288], [5.825, 8.948, 14.239], [5.04, 6.709, 11.429], [8.718, 6.736, 14.576], [3.586, 9.495, 11.092], [5.418, 0.945, 11.676], [1.978, 0.636, 9.878], [2.053, 1.933, 10.89], [8.998, 7.048, 10.864], [1.808, 2.898, 6.128], [3.081, 8.616, 6.988], [9.028, 0.526, 20.831], [2.03, 9.104, 24.508], [1.133, 4.468, 18.026], [5.531, 9.102, 24.504], [6.895, 9.96, 14.863], [0.281, 7.955, 20.447], [7.238, 1.409, 18.426], [3.782, 2.704, 24.07], [5.584, 5.574, 20.908], [3.743, 2.669, 20.5], [5.553, 10.463, 20.849], [3.786, 1.205, 19.219], [3.784, 4.174, 22.679], [7.283, 4.173, 22.688], [3.036, 4.686, 17.277], [2.039, 6.661, 24.452], [1.703, 2.826, 20.498], [0.28, 4.177, 22.691], [7.28, 2.7, 24.074], [9.841, 2.832, 19.391], [8.764, 8.052, 20.595], [9.03, 6.66, 24.459], [3.735, 6.327, 20.283], [0.42, 1.177, 20.145], [5.278, 0.888, 16.558], [5.9, 2.76, 20.371], [8.949, 5.213, 20.831], [2.034, 3.853, 24.5], [7.285, 1.448, 22.488], [7.149, 0.144, 16.83], [3.789, 6.702, 22.494], [0.273, 1.451, 22.493], [5.125, 4.941, 16.818], [5.534, 5.291, 22.976], [0.278, 9.422, 22.694], [7.284, 6.7, 22.497], [7.983, 3.882, 17.124], [3.779, 9.422, 22.687], [9.029, 3.851, 24.508], [0.395, 4.531, 19.922], [3.415, 0.926, 17.203], [3.782, 7.953, 24.08], [3.746, 9.612, 20.061], [0.28, 7.956, 24.087], [9.031, 5.292, 22.984], [2.057, 0.106, 20.905], [5.532, 1.408, 24.44], [7.281, 7.952, 24.084], [3.78, 1.447, 22.488], [2.081, 10.285, 16.097], [7.283, 9.42, 22.69], [5.532, 6.658, 24.453], [0.373, 9.976, 17.247], [0.279, 2.704, 24.078], [5.07, 7.942, 19.907], [5.532, 0.036, 22.971], [0.283, 6.703, 22.502], [9.029, 9.103, 24.512], [2.029, 0.039, 22.977], [5.528, 3.85, 24.5], [7.1, 1.141, 20.369], [0.112, 6.489, 19.236], [3.83, 9.416, 18.085], [2.447, 8.033, 20.443], [2.029, 1.412, 24.444], [9.029, 0.04, 22.978], [7.508, 6.576, 20.433], [2.034, 5.293, 22.978], [3.083, 2.81, 16.651], [9.027, 1.409, 24.451], [6.969, 6.18, 18.535], [1.165, 1.15, 18.177], [5.052, 7.947, 15.267], [7.026, 8.873, 17.594], [1.709, 4.813, 13.656], [5.25, 5.468, 14.587], [0.413, 8.115, 16.432], [10.188, 2.808, 17.103], [2.79, 5.671, 15.444], [9.205, 0.332, 16.628], [7.057, 1.838, 13.659], [9.227, 6.676, 16.924], [5.268, 7.647, 17.685], [2.017, 5.379, 20.911], [4.583, 9.809, 13.491], [3.478, 6.551, 18.249], [6.416, 3.882, 18.28], [0.193, 9.529, 19.199], [3.898, 4.216, 19.235], [2.201, 8.208, 15.037]]}, "structure_after_r2SCAN": {"cell_angstrom": [10.5, 10.5, 30.0], "elements": "O Si O Si O O Si Si O Si O Si O O O O Si O O O O Si Si O O O Si O O O O O Si O O O O Si O O O O Si O O Si Si Si O O O Si O O Si O O O O O O Si Si O O O O O Si Si Si Si O O O O O Hf O Hf O Hf O O O O Hf O O O Hf O O O Hf Hf O O O O O Hf O O O Hf O O O O O Hf Hf Hf Hf Hf Hf O O Hf O O O O Hf Hf O Hf O O Hf O Hf O O O O Hf Hf Hf O O O O O O Pb Pb O Pb O O Pb Pb Ce O O O Ce O O Pb", "tags": "110001111000001110101000011001101010100010010100000011001001111111111100121211121111221212211211111221221222122112122122212212122222111122121211111111111111111111", "positions_angstrom": [[2.922, 1.357, 12.148], [7.574, 4.464, 11.549], [5.775, 4.204, 5.749], [0.482, 7.724, 6.392], [7.397, 4.171, 7.759], [2.651, 3.25, 10.037], [5.811, 0.822, 10.077], [4.041, 0.154, 12.154], [6.928, 3.9, 12.857], [7.151, 4.893, 6.312], [1.87, 5.605, 8.628], [2.647, 4.184, 8.638], [4.549, 8.046, 6.65], [10.038, 4.964, 7.624], [6.587, 4.886, 10.332], [7.905, 7.646, 9.825], [5.392, 5.947, 10.05], [0.224, 9.252, 5.848], [6.832, 10.069, 10.106], [6.677, 8.81, 7.763], [3.891, 5.326, 10.274], [1.114, 0.074, 6.301], [10.056, 5.0, 5.993], [2.691, 8.866, 8.553], [0.391, 0.531, 7.669], [2.271, 6.716, 12.061], [3.718, 6.116, 11.781], [0.072, 7.45, 7.968], [1.223, 1.496, 5.519], [10.122, 6.146, 10.123], [0.69, 2.486, 11.513], [8.544, 4.627, 5.488], [3.155, 10.074, 9.586], [0.797, 4.043, 5.512], [4.002, 5.145, 13.089], [3.434, 2.932, 5.804], [6.654, 2.176, 9.74], [5.918, 7.465, 7.281], [4.088, 4.281, 7.903], [10.306, 6.548, 5.51], [6.882, 8.3, 13.205], [8.363, 1.619, 7.854], [0.286, 5.98, 8.648], [8.832, 3.602, 10.979], [2.669, 10.062, 6.354], [8.242, 7.437, 13.171], [9.507, 0.617, 8.476], [7.537, 9.067, 9.109], [5.611, 6.534, 8.574], [2.092, 7.518, 6.34], [8.942, 9.605, 8.581], [4.738, 3.371, 6.706], [8.936, 1.384, 12.452], [9.683, 1.236, 9.944], [7.131, 2.637, 8.244], [1.788, 3.089, 7.766], [9.307, 8.078, 12.053], [5.706, 2.26, 7.477], [6.842, 6.506, 6.344], [8.164, 6.052, 11.916], [4.534, 0.382, 9.139], [9.617, 2.169, 11.253], [5.807, 9.104, 14.207], [5.152, 6.933, 11.365], [8.76, 6.77, 14.461], [3.537, 9.53, 11.071], [5.353, 0.963, 11.61], [2.005, 0.698, 9.818], [2.081, 1.975, 10.853], [8.999, 7.045, 10.83], [1.808, 2.898, 6.128], [3.081, 8.616, 6.988], [8.396, 1.266, 20.442], [1.404, 9.832, 24.138], [0.611, 5.156, 17.774], [4.905, 9.829, 24.134], [6.641, 10.217, 14.996], [-0.268, 8.74, 20.093], [6.643, 2.524, 18.077], [3.156, 3.432, 23.7], [5.028, 6.304, 20.491], [3.122, 3.358, 20.198], [4.89, 11.215, 20.51], [3.167, 1.961, 18.828], [3.158, 4.902, 22.309], [6.657, 4.9, 22.318], [2.53, 5.311, 16.995], [1.414, 7.388, 24.082], [1.087, 3.546, 20.196], [-0.346, 4.904, 22.321], [6.654, 3.427, 23.704], [9.241, 3.586, 19.085], [8.237, 8.884, 20.358], [8.404, 7.388, 24.089], [3.158, 7.046, 19.914], [-0.209, 1.92, 19.792], [4.63, 1.444, 16.138], [5.272, 3.437, 20.113], [8.236, 6.012, 20.418], [1.408, 4.58, 24.13], [6.659, 2.175, 22.118], [6.515, 1.041, 16.707], [3.163, 7.43, 22.123], [-0.353, 2.178, 22.123], [4.617, 5.108, 16.584], [4.908, 6.019, 22.606], [-0.348, 10.15, 22.324], [6.658, 7.428, 22.127], [7.568, 5.044, 17.119], [3.153, 10.15, 22.317], [8.403, 4.579, 24.138], [-0.199, 5.269, 19.623], [2.764, 1.664, 16.812], [3.156, 8.681, 23.71], [3.094, 10.372, 19.749], [-0.346, 8.683, 23.717], [8.405, 6.02, 22.613], [1.41, 0.822, 20.543], [4.906, 2.136, 24.07], [6.655, 8.68, 23.714], [3.154, 2.175, 22.118], [1.483, 11.032, 15.725], [6.657, 10.147, 22.319], [4.906, 7.386, 24.083], [-0.195, 10.722, 16.863], [-0.347, 3.432, 23.708], [4.432, 8.73, 19.669], [4.906, 0.764, 22.6], [-0.343, 7.43, 22.132], [8.403, 9.831, 24.142], [1.403, 0.767, 22.606], [4.902, 4.578, 24.13], [6.478, 1.799, 19.962], [-0.5, 7.238, 18.902], [3.104, 10.129, 17.77], [1.848, 8.743, 20.06], [1.403, 2.14, 24.074], [8.403, 0.767, 22.607], [6.904, 7.515, 20.123], [1.408, 6.02, 22.608], [2.359, 3.508, 16.153], [8.401, 2.137, 24.081], [6.345, 7.205, 18.199], [0.549, 1.925, 17.825], [5.156, 7.994, 15.19], [6.23, 10.268, 18.14], [1.708, 5.035, 13.605], [5.671, 5.614, 14.652], [-0.181, 8.873, 16.093], [9.622, 3.645, 16.829], [1.994, 6.413, 15.374], [8.607, 1.107, 16.328], [7.595, 2.007, 13.955], [8.673, 7.251, 16.835], [4.744, 8.631, 17.46], [1.419, 6.126, 20.546], [4.525, 9.832, 13.445], [3.17, 7.213, 17.864], [5.914, 4.812, 18.324], [-0.399, 10.249, 18.81], [3.303, 4.936, 18.979], [1.557, 8.7, 14.819]]}, "run_times": ["melt and quench of 2 cells with the learned potential PET-MAD, 64 runs (162 atoms): 2,190 to 7,304 s each on 4 vCPUs (AMD EPYC, Intel Xeon).", "r²SCAN relaxation, 128 runs (162 atoms): 320 to 14,587 s each on 16 vCPUs (AMD EPYC, Intel Xeon).", "HSE06 single point, 3 runs (162 atoms): 591 to 923 s each on 16 vCPUs (AMD EPYC)."]}